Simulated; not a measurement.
{"formula": "LiBa2B5O10", "space_group": "P2_1/m", "property": "Seebeck coefficient against doping and temperature", "of": {"carriers": "holes"}, "method": {"name": "Boltzmann equation at a constant relaxation time, on HSE06's bands with spin–orbit coupling, as our own script fitted them to its levels and r²SCAN's", "program": "The DFT code and BoltzTraP2 26.3.1", "known_error": "In our only tests with gaps over 1 eV in r²SCAN, on three oxides and TiCoSb, whose gaps reach 2.2 eV, it fell short of all 14 measured coefficients, typically by a third. Our checks add no k-points between the lines that a note describes, so a value can occasionally be off by several times what they show, above all where many bands cross near an edge, as in a supercell."}, "notes": ["Each mass is that of one parabolic band with as many holes and the same conductivity or Seebeck coefficient.", "The values without an axis are for grains of all orientations side by side. In so low a symmetry the axes are the conductivity's principal ones, which are found anew at each doping and temperature.", "While one sign of carrier conducts, the coefficient depends on how the relaxation time changes with energy, and not on its length. The second set of values has scattering in proportion to the density of states, which in doped crystals missed measurements by more, nearly always falling short, and sometimes had the wrong sign.", "The highest power factor is sought among the dopings of 10¹⁷ to 10²¹ per cm³ that give the coefficient the carriers' own sign, and leave the Fermi level within 0.5 eV of the gap.", "Doping only moves the Fermi level in the static crystal's bands, which is crude at 10²¹ per cm³. Phonon drag and polarons are left out, and whether the crystal can be so doped or so heated isn't calculated.", "The remaining notes are on the crystal's structure and ground state.", "The gap in r²SCAN is typically 20 to 30% too narrow, by our tests."], "structure": {"cell": {"a": 4.416, "b": 14.581, "c": 6.719, "beta": 104.31}, "sites": [["Li", "2e", 0.0125, 0.25, 0.0229], ["Ba", "4f", 0.3338, 0.5885, 0.6966], ["B", "2e", 0.2334, 0.25, 0.4974], ["B", "4f", 0.0484, 0.5796, 0.1779], ["B", "4f", 0.44, 0.1637, 0.8239], ["O", "2e", 0.0529, 0.25, 0.3053], ["O", "2e", 0.3775, 0.25, 0.9167], ["O", "4f", 0.1715, 0.5131, 0.3096], ["O", "4f", 0.2201, 0.6454, 0.1052], ["O", "4f", 0.2779, 0.0868, 0.8973], ["O", "4f", 0.3319, 0.1678, 0.5974]], "relaxed_in": "r²SCAN", "starting_structure": "a calculated one from the Materials Project"}, "values": {"net_doping_per_cm3": [1e+18, 1e+19, 1e+20, 1e+21], "seebeck_coefficient_microvolt_per_K": {"300 K": [706, 508, 311, 123], "600 K": [768, 569, 371, 174], "900 K": [804, 606, 407, 210]}, "seebeck_coefficient_with_scattering_by_density_of_states_microvolt_per_K": {"300 K": [670, 472, 277, 101], "600 K": [742, 544, 346, 151], "900 K": [780, 581, 383, 185]}, "seebeck_coefficient_by_axis_microvolt_per_K": {"best conducting": {"300 K": [null, null, null, null], "600 K": [null, null, null, null], "900 K": [null, null, null, null]}, "second": {"300 K": [725, 526, 330, 145], "600 K": [786, 588, 390, 191], "900 K": [813, 615, 416, null]}, "third": {"300 K": [668, 470, 273, 86], "600 K": [747, 549, 351, 163], "900 K": [822, 623, 426, 240]}}, "conductivity_over_relaxation_time_1e18_per_ohm_m_s": {"300 K": [0.0056, 0.056, 0.55, null], "600 K": [null, null, null, null], "900 K": [null, null, null, null]}, "conductivity_over_relaxation_time_by_axis_1e18_per_ohm_m_s": {"best conducting": {"300 K": [null, null, null, null], "600 K": [null, null, null, null], "900 K": [null, null, null, null]}, "second": {"300 K": [0.006, 0.06, 0.6, 5.8], "600 K": [0.0052, 0.052, 0.52, 5.0], "900 K": [0.0042, 0.042, 0.42, 3.9]}, "third": {"300 K": [0.0019, 0.019, 0.18, 1.2], "600 K": [0.0011, 0.011, 0.1, 0.85], "900 K": [0.00078, 0.0078, 0.077, 0.7]}}, "fermi_level_below_the_valence_band_top_eV": {"300 K": [-0.15, -0.09, -0.03, 0.05], "600 K": [-0.36, -0.24, -0.12, 0.01], "900 K": [-0.59, -0.41, -0.23, -0.04]}, "conductivity_mass_in_electron_masses": {"300 K": [5.0, 5.0, 5.1, null], "600 K": [null, null, null, null], "900 K": [null, null, null, null]}, "seebeck_mass_in_electron_masses": {"300 K": [5.2, 5.2, 5.2, 4.7], "600 K": [4.2, 4.2, 4.2, 3.8], "900 K": [3.7, 3.7, 3.7, 3.5]}, "highest_power_factor_over_relaxation_time_1e10_W_per_m_K2_s": {"300 K": null, "600 K": null, "900 K": null}, "doping_at_that_power_factor_per_cm3": {"300 K": null, "600 K": null, "900 K": null}, "seebeck_coefficient_at_that_power_factor_microvolt_per_K": {"300 K": null, "600 K": null, "900 K": null}, "gap_of_these_bands_eV": 6.67}, "ground_state": {"method": "r²SCAN", "program": "dft", "energy_above_hull_meV_per_atom": 0, "magnetic_order": "none"}, "notes_on_the_results": {"notes": ["The bands are r²SCAN's, corrected by a fit to HSE06's own levels at 36 k-points. Near the edges the fit misses a point that is left out of it by about 3 meV, on average.", "The bands have a gap of 6.67 eV, against a gap of 5.52 eV in r²SCAN with spin–orbit coupling.", "The sums count the calculated bands' states within 1.2 eV of the band edges, with BoltzTraP2's limit on the Fermi function's argument (fd._FD_XMAX) set to 60. For the second set, our script finds the mean squared velocity at each energy in bins of 0.005 meV, on up to eight randomly shifted k-meshes.", "BoltzTraP2 interpolated the bands from 441 k-points that symmetry leaves distinct, and misses further points near the edges by about 1 meV. The crystal's lattice planes lie up to 14.6 Å apart, so each k-point near a band edge was put on a line of 16 across the zone, at right angles to those planes. As a check, the sums were repeated with lines of half as many, and with a Fourier series that is smoother from one line to the next, each time with other random shifts. That changes the given tables of Seebeck coefficients and conductivities by 4% or less, with a coefficient's size taken as at least 86 μV/K and at most 500. Any that it changes by over 5%, or doesn't give, is null, as is an axis's coefficient wherever its conductivity is. So is any mass or power factor that rests on one, or itself changes by over 10%, or whose best doping isn't settled."]}, "run_times": {"this_property": ["r²SCAN+SOC single point with band energies, 5 runs (36 atoms, 24 k-points): from 17 s (bands at 4 k-points) to 49 s (bands at 42 k-points) on 16 vCPUs (AMD EPYC), summing to 2.9 min.", "Gaussian-process model of a hybrid's correction to the bands, 3 runs: 1 to 2 s each on 4 vCPUs (AMD EPYC), summing to 5 s.", "HSE06+SOC single point with band energies, 4 runs (36 atoms, 10 k-points, light settings): from 54 s (bands at 6 k-points) to 87 s (bands at 9 k-points) on 32 vCPUs, summing to 4.8 min.", "r²SCAN+SOC single point with band energies, 5 runs (36 atoms, 24 k-points): from 72 s to 1.9 min (both of those: bands at 72 k-points) on 16 vCPUs (Intel Xeon), summing to 7.6 min.", "BoltzTraP2, band interpolation and Boltzmann transport, 3 runs (36 atoms, 22 bands): from 20 s (245 irreducible k-points) to 57 s (441 irreducible k-points) on 4 vCPUs (AMD EPYC), summing to 1.8 min.", "Together these used 5.5 vCPU-hours."]}}